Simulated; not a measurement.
{"material": "amorphous Si₀.₉Hf₀.₁O₂ on monolayer WS₂", "family": "amorphous insulators on monolayer channels", "design": {"channel": "WS2", "host": "Si", "guest": "Hf", "share": 0.1, "nitrogen": 0}, "what": "one periodic stack of amorphous Si₀.₉Hf₀.₁O₂ and monolayer WS₂, with two interfaces", "formula": "Hf4W12H8O86S24Si37", "method": "A stack is periodic, with one perfect trigonal prismatic sheet of 12 formula units between the two faces of a film of the insulator. The film was melted and quenched alone by the learned potential PET-MAD, with every mass set to 25 u, and four hydrogens on each face, which extra anions balance (two H₂O in an oxide). Restraints kept it within 21 Å, the anions apart, and each hydrogen on an anion near its face. That potential, with D3's dispersion, laid the sheet on the film and set the stack's height. Then r²SCAN+rVV10 relaxed its atoms for up to about eight steps at Γ, and r²SCAN at one other k-point lined up the sheet and the film's middle by the potentials at their atoms. The insulator's edges are medians over 6 cells of the glass alone, which PET-MAD quenched and r²SCAN relaxed. They are from PBE0 with 1/ε∞ of exact exchange, in one snapshot of PET-MAD's zero-point and 300 K vibrations. The sheet is cut from the 2H crystal, as r²SCAN+rVV10 relaxes that. Its edges are the free sheet's in HSE06, each moved as spin–orbit coupling moves r²SCAN's. The code is our DFT code, but for the crystal, the spin–orbit shifts and the glass's ε∞, which are VASP's.", "check_against_measurements": {"summary": "This method failed its check, against 20 barriers for holes by photoemission on MoS₂ and WS₂ of one or more layers. A change of insulator was 1.31 eV off (root mean square), where 0.5 was allowed and predicting no change gives 1.28. The values were 1.0 eV off, and the worst, one each of TiO₂ and ZnO, 2.5 eV. Three changes of channel on silica were 0.95 eV off, against 0.57. Six conduction edges by internal photoemission were from 0.4 eV too low to 1.4 eV too high. These figures are from before hydrogen was tethered to the anions in the melt. The channel's gap, which the barrier for electrons subtracts, is unchecked, as are the density, the permittivity and the bonds.", "properties": {}}, "caveats": ["The barriers rest on the dipoles of the film's faces, which the potential and the assumed amount of hydrogen set, and the standard errors leave that out. The potential feels no long-range field, and nothing keeps a film unpolarised. So a stack's barriers are for the film's middle, between faces whose own can differ by 2 eV. An insulator that is grown on a sheet may meet it quite differently, and its screening of the sheet's gap isn't included.", "A stack has a gap if r²SCAN gives it over 0.3 eV at its one k-point. The others are averaged in, and the mean is unsound if they are the majority.", "By our own rule, a cell is partly crystallised if its cations' strongest Bragg peak is over half a perfect crystal's. Glassy ones have 0.15 to 0.4 of it, and some lie between.", "The hybrid's gaps of these glasses can miss those of real films by about 2 eV either way. Silica's is 9.9 eV against a measured 8.9 (Afanas'ev and Stesmans, 2000).", "The quick quench leaves defects in some films, such as molecules of water, or silicon with under four anions."], "against_photoemission": "This very pair wasn't compared. In the check's SiO₂ on monolayer WS₂, the barrier for holes is 0.97 eV above one group's measured value. In the check's SiO₂ on multilayer WS₂, the insulator's conduction edge over the channel's valence edge is 0.59 eV above one group's measured value, and the barrier for holes is 0.85 eV above one group's measured value. This design may miss by another amount.", "this_stack": {"electron_barrier_ev": 2.401, "hole_barrier_ev": 4.641, "r2scan_gap_at_one_k_point_ev": 2.481}, "mean_of_all_stacks": {"electron_barrier_ev": 2.865, "hole_barrier_ev": 4.177, "percent_with_a_gap": 87.5}, "partly_crystallised": false, "strongest_bragg_peak_of_the_cations": 0.253, "closest_pair_across_without_hydrogen": {"atoms": "S–O", "angstrom": 3.08}, "hydrogens_on_no_anion": 0, "oxygens_with_two_or_more_hydrogens": 1, "silicons_with_under_four_anions": 1, "quench_ps": 13.8, "structure_from_learned_potential": {"lattice_angstrom": [[10.97, 0.0, 0.0], [-5.485, 9.5, 0.0], [0.0, 0.0, 27.982]], "sites_fractional": [["W", 0.1745, 0.674, 0.062], ["S", 0.8405, 0.3403, 0.0065], ["S", 0.8405, 0.3399, 0.1178], ["W", 0.3404, 0.0067, 0.0621], ["S", 0.0074, 0.6736, 0.0063], ["S", 0.0078, 0.6738, 0.118], ["W", 0.1736, 0.1733, 0.0623], ["S", 0.8406, 0.8406, 0.0065], ["S", 0.8398, 0.8397, 0.118], ["W", 0.3399, 0.5061, 0.0619], ["S", 0.0067, 0.1733, 0.0066], ["S", 0.0071, 0.1744, 0.1181], ["W", 0.5076, 0.8408, 0.062], ["S", 0.1736, 0.5069, 0.0061], ["S", 0.174, 0.5073, 0.1177], ["W", 0.5065, 0.3394, 0.0623], ["S", 0.1737, 0.0068, 0.0064], ["S", 0.1741, 0.0068, 0.118], ["W", 0.6742, 0.6732, 0.0619], ["S", 0.3401, 0.3394, 0.0062], ["S", 0.3402, 0.3403, 0.118], ["W", 0.8411, 0.0069, 0.0626], ["S", 0.5077, 0.674, 0.0062], ["S", 0.507, 0.673, 0.1171], ["W", 0.674, 0.1738, 0.0619], ["S", 0.3417, 0.8411, 0.0061], ["S", 0.3415, 0.8409, 0.1178], ["W", 0.841, 0.5069, 0.0622], ["S", 0.5069, 0.1734, 0.0065], ["S", 0.5073, 0.173, 0.1179], ["W", 0.0072, 0.84, 0.0622], ["S", 0.6738, 0.5058, 0.0064], ["S", 0.6738, 0.507, 0.1178], ["W", 0.0075, 0.3406, 0.062], ["S", 0.6758, 0.0068, 0.0069], ["S", 0.674, 0.0082, 0.1176], ["Si", 0.7529, 0.6273, 0.5833], ["Si", 0.5782, 0.1236, 0.4859], ["O", 0.9778, 0.5404, 0.7726], ["Si", 0.0062, 0.8978, 0.6087], ["O", 0.2846, 0.9153, 0.7686], ["O", 0.8513, 0.3701, 0.3755], ["Si", 0.8761, 0.3046, 0.8571], ["Si", 0.0492, 0.4241, 0.5801], ["O", 0.8356, 0.1932, 0.3065], ["O", 0.6218, 0.6192, 0.4703], ["Si", 0.0626, 0.1715, 0.5589], ["O", 0.903, 0.229, 0.8113], ["Si", 0.3126, 0.9393, 0.6284], ["O", 0.6172, 0.6887, 0.3785], ["O", 0.4323, 0.6668, 0.5105], ["O", 0.9174, 0.7464, 0.5824], ["Si", 0.363, 0.2931, 0.5531], ["O", 0.0806, 0.9579, 0.386], ["O", 0.4586, 0.0379, 0.5986], ["O", 0.6978, 0.6078, 0.3064], ["O", 0.0603, 0.6969, 0.4027], ["O", 0.0134, 0.4661, 0.2988], ["Si", 0.0461, 0.2652, 0.7828], ["O", 0.9157, 0.4414, 0.5652], ["O", 0.528, 0.7097, 0.2902], ["O", 0.9011, 0.923, 0.7507], ["O", 0.875, 0.4711, 0.6835], ["O", 0.6495, 0.2377, 0.5351], ["Si", 0.7206, 0.4237, 0.663], ["O", 0.8328, 0.446, 0.4741], ["O", 0.5581, 0.2086, 0.4413], ["O", 0.7214, 0.5013, 0.5467], ["O", 0.4313, 0.4466, 0.7393], ["O", 0.988, 0.3235, 0.4567], ["O", 0.4853, 0.8276, 0.4191], ["O", 0.1588, 0.0396, 0.7235], ["Si", 0.1686, 0.5353, 0.324], ["O", 0.109, 0.2056, 0.4061], ["O", 0.2375, 0.1694, 0.3261], ["O", 0.0077, 0.4658, 0.858], ["Si", 0.2692, 0.5593, 0.4951], ["O", 0.148, 0.4352, 0.7863], ["O", 0.6195, 0.8587, 0.2105], ["O", 0.9863, 0.2552, 0.5792], ["O", 0.411, 0.1874, 0.7543], ["Si", 0.506, 0.3557, 0.7491], ["O", 0.591, 0.3984, 0.3736], ["O", 0.7016, 0.0407, 0.3787], ["Si", 0.4954, 0.238, 0.393], ["Hf", 0.2858, 0.7499, 0.3986], ["O", 0.1319, 0.6723, 0.6993], ["O", 0.2055, 0.6362, 0.4628], ["Si", 0.3025, 0.0365, 0.7319], ["O", 0.4476, 0.79, 0.7641], ["O", 0.2611, 0.7073, 0.3259], ["O", 0.7419, 0.3878, 0.2974], ["O", 0.429, 0.0028, 0.5042], ["O", 0.0659, 0.167, 0.501], ["Si", 0.1047, 0.2784, 0.4568], ["Si", 0.6342, 0.4396, 0.3159], ["O", 0.2217, 0.6906, 0.8192], ["Si", 0.8479, 0.8027, 0.709], ["O", 0.6169, 0.38, 0.7078], ["Si", 0.7951, 0.417, 0.5281], ["Si", 0.0468, 0.0713, 0.7494], ["Si", 0.6051, 0.3391, 0.8499], ["O", 0.677, 0.0641, 0.4701], ["O", 0.111, 0.4996, 0.6307], ["O", 0.3665, 0.7977, 0.2421], ["Si", 0.1811, 0.1263, 0.3804], ["O", 0.1014, 0.1565, 0.8011], ["O", 0.0192, 0.1976, 0.7285], ["Si", 0.7069, 0.7276, 0.4277], ["O", 0.0823, 0.8744, 0.4731], ["O", 0.3464, 0.6248, 0.6812], ["O", 0.3367, 0.0726, 0.2574], ["O", 0.2856, 0.7812, 0.6248], ["Si", 0.505, 0.0594, 0.8745], ["O", 0.9027, 0.6957, 0.7248], ["Si", 0.7322, 0.0298, 0.323], ["Si", 0.8587, 0.3508, 0.3189], ["O", 0.5596, 0.6468, 0.8061], ["Hf", 0.9825, 0.4817, 0.4252], ["Si", 0.9726, 0.5973, 0.7198], ["O", 0.3091, 0.9336, 0.4119], ["O", 0.4624, 0.1442, 0.3444], ["O", 0.6811, 0.288, 0.6286], ["O", 0.3526, 0.0063, 0.6816], ["O", 0.3304, 0.1856, 0.4127], ["O", 0.3301, 0.186, 0.5106], ["O", 0.1723, 0.9423, 0.611], ["O", 0.4635, 0.2767, 0.5922], ["Si", 0.221, 0.6415, 0.6585], ["O", 0.8514, 0.729, 0.4181], ["Si", 0.35, 0.8294, 0.7947], ["O", 0.6551, 0.6894, 0.5637], ["Si", 0.0916, 0.5373, 0.8087], ["O", 0.4473, 0.4525, 0.5367], ["O", 0.9889, 0.0134, 0.579], ["O", 0.2207, 0.2596, 0.5805], ["Si", 0.5425, 0.6115, 0.5199], ["Hf", 0.2812, 0.0205, 0.4693], ["O", 0.4859, 0.3433, 0.2872], ["O", 0.1506, 0.5117, 0.3817], ["O", 0.7151, 0.5518, 0.6356], ["O", 0.5949, 0.9754, 0.289], ["Si", 0.5219, 0.8309, 0.2577], ["O", 0.4695, 0.1806, 0.8607], ["O", 0.256, 0.4212, 0.4674], ["Si", 0.6582, 0.7285, 0.3227], ["O", 0.2567, 0.4703, 0.2991], ["O", 0.59, 0.0655, 0.9185], ["O", 0.7295, 0.3017, 0.8449], ["O", 0.7735, 0.9016, 0.3192], ["O", 0.743, 0.8844, 0.443], ["Si", 0.557, 0.2036, 0.5907], ["O", 0.9291, 0.879, 0.6599], ["O", 0.8639, 0.2277, 0.9069], ["O", 0.4411, 0.9288, 0.84], ["O", 0.1754, 0.5037, 0.543], ["Si", 0.3803, 0.1789, 0.3016], ["Si", 0.6455, 0.9496, 0.4272], ["O", 0.5845, 0.4069, 0.8015], ["Hf", 0.4842, 0.6485, 0.7304], ["Si", 0.0207, 0.8148, 0.4198], ["O", 0.6289, 0.4545, 0.8899], ["O", 0.6788, 0.7324, 0.7068], ["H", 0.367, 0.0039, 0.2552], ["H", 0.3058, 0.7655, 0.271], ["H", 0.2112, 0.3702, 0.2948], ["H", 0.5915, 0.778, 0.1902], ["H", 0.643, 0.4429, 0.9233], ["H", 0.7655, 0.16, 0.9161], ["H", 0.613, 0.7297, 0.8252], ["H", 0.585, 0.5763, 0.8148]]}, "structure_after_r2scan": {"lattice_angstrom": [[10.97, 0.0, 0.0], [-5.485, 9.5, 0.0], [0.0, 0.0, 27.982]], "sites_fractional": [["W", 0.245, 0.7201, 0.0631], ["S", 0.9121, 0.3875, 0.0068], ["S", 0.9115, 0.3865, 0.119], ["W", 0.4117, 0.0533, 0.0627], ["S", 0.0785, 0.7199, 0.0069], ["S", 0.0785, 0.7203, 0.1192], ["W", 0.2448, 0.2199, 0.0628], ["S", 0.9121, 0.887, 0.0066], ["S", 0.9116, 0.8867, 0.1189], ["W", 0.4108, 0.5526, 0.0627], ["S", 0.0782, 0.2202, 0.0067], ["S", 0.0783, 0.22, 0.1189], ["W", 0.5782, 0.8873, 0.0626], ["S", 0.2446, 0.5535, 0.0068], ["S", 0.2449, 0.5531, 0.1191], ["W", 0.578, 0.3867, 0.063], ["S", 0.245, 0.0532, 0.0066], ["S", 0.2451, 0.0533, 0.1189], ["W", 0.7456, 0.7202, 0.0626], ["S", 0.4113, 0.3864, 0.0067], ["S", 0.4111, 0.3864, 0.119], ["W", 0.9118, 0.0535, 0.0628], ["S", 0.5781, 0.72, 0.0067], ["S", 0.5781, 0.7193, 0.118], ["W", 0.7452, 0.2204, 0.0626], ["S", 0.4107, 0.886, 0.0068], ["S", 0.412, 0.8872, 0.119], ["W", 0.9119, 0.5534, 0.063], ["S", 0.5783, 0.221, 0.0068], ["S", 0.5784, 0.2199, 0.1189], ["W", 0.0784, 0.8867, 0.0628], ["S", 0.7451, 0.5529, 0.0068], ["S", 0.745, 0.5536, 0.1189], ["W", 0.0782, 0.3867, 0.0628], ["S", 0.7454, 0.0532, 0.007], ["S", 0.7453, 0.0541, 0.1187], ["Si", 0.7328, 0.6129, 0.5826], ["Si", 0.5549, 0.108, 0.4866], ["O", 0.9608, 0.5289, 0.7715], ["Si", 0.9859, 0.8833, 0.6076], ["O", 0.269, 0.9044, 0.7687], ["O", 0.8324, 0.3574, 0.3755], ["Si", 0.8603, 0.2962, 0.8564], ["Si", 0.0296, 0.4098, 0.579], ["O", 0.8146, 0.1795, 0.307], ["O", 0.5971, 0.5978, 0.4697], ["Si", 0.043, 0.1564, 0.5574], ["O", 0.8834, 0.2205, 0.8095], ["Si", 0.292, 0.9238, 0.6276], ["O", 0.5941, 0.6761, 0.3785], ["O", 0.4139, 0.655, 0.5097], ["O", 0.8979, 0.7305, 0.5821], ["Si", 0.3437, 0.2804, 0.5532], ["O", 0.061, 0.9466, 0.3884], ["O", 0.4386, 0.0244, 0.5984], ["O", 0.6761, 0.5948, 0.3068], ["O", 0.0392, 0.684, 0.4028], ["O", 0.9933, 0.4517, 0.2984], ["Si", 0.0255, 0.2527, 0.7813], ["O", 0.8946, 0.4262, 0.5652], ["O", 0.5103, 0.7004, 0.2886], ["O", 0.8803, 0.9099, 0.7498], ["O", 0.8587, 0.4606, 0.6819], ["O", 0.6281, 0.2238, 0.5355], ["Si", 0.7022, 0.4118, 0.663], ["O", 0.8139, 0.432, 0.4741], ["O", 0.5394, 0.1943, 0.4415], ["O", 0.7004, 0.4861, 0.5462], ["O", 0.4122, 0.4328, 0.7383], ["O", 0.9711, 0.3116, 0.4565], ["O", 0.4674, 0.822, 0.4174], ["O", 0.1384, 0.0244, 0.7241], ["Si", 0.1486, 0.5231, 0.3235], ["O", 0.0921, 0.1959, 0.4048], ["O", 0.2185, 0.1508, 0.3257], ["O", 0.9947, 0.4554, 0.8569], ["Si", 0.2508, 0.5473, 0.4942], ["O", 0.1303, 0.4225, 0.7841], ["O", 0.6136, 0.8819, 0.2156], ["O", 0.967, 0.2408, 0.5773], ["O", 0.3936, 0.1747, 0.752], ["Si", 0.4878, 0.3432, 0.7491], ["O", 0.5721, 0.3862, 0.374], ["O", 0.6992, 0.0354, 0.3827], ["Si", 0.4769, 0.2257, 0.3934], ["Hf", 0.2663, 0.7394, 0.3979], ["O", 0.1163, 0.6584, 0.6984], ["O", 0.1875, 0.6239, 0.4616], ["Si", 0.2832, 0.0224, 0.7314], ["O", 0.4305, 0.7781, 0.762], ["O", 0.2397, 0.6953, 0.3255], ["O", 0.7231, 0.3765, 0.2976], ["O", 0.4044, 0.9886, 0.5043], ["O", 0.0504, 0.1539, 0.4994], ["Si", 0.0883, 0.2672, 0.4558], ["Si", 0.6142, 0.4268, 0.3162], ["O", 0.206, 0.6778, 0.8175], ["Si", 0.83, 0.7903, 0.708], ["O", 0.6045, 0.3732, 0.7092], ["Si", 0.7744, 0.4019, 0.528], ["Si", 0.0263, 0.0577, 0.7489], ["Si", 0.5849, 0.3246, 0.8506], ["O", 0.655, 0.0483, 0.4729], ["O", 0.0932, 0.4844, 0.6297], ["O", 0.3515, 0.7974, 0.2432], ["Si", 0.1631, 0.1139, 0.3801], ["O", 0.0784, 0.143, 0.8005], ["O", 0.9999, 0.1838, 0.7272], ["Si", 0.6826, 0.7101, 0.4279], ["O", 0.0601, 0.8573, 0.4743], ["O", 0.3305, 0.6112, 0.6795], ["O", 0.3217, 0.0586, 0.2574], ["O", 0.2661, 0.7661, 0.6232], ["Si", 0.4893, 0.0416, 0.8749], ["O", 0.8894, 0.6865, 0.7231], ["Si", 0.7142, 0.0181, 0.3262], ["Si", 0.8385, 0.3374, 0.3189], ["O", 0.5335, 0.6307, 0.8058], ["Hf", 0.9638, 0.4689, 0.4251], ["Si", 0.9567, 0.5856, 0.7185], ["O", 0.2871, 0.9215, 0.4123], ["O", 0.4453, 0.1313, 0.3452], ["O", 0.6596, 0.2738, 0.6294], ["O", 0.3295, 0.9889, 0.6809], ["O", 0.3119, 0.174, 0.4128], ["O", 0.3158, 0.1777, 0.5098], ["O", 0.152, 0.9272, 0.6097], ["O", 0.4429, 0.2629, 0.5927], ["Si", 0.2041, 0.627, 0.6573], ["O", 0.8292, 0.7154, 0.4179], ["Si", 0.3346, 0.8173, 0.7939], ["O", 0.6376, 0.6775, 0.5626], ["Si", 0.0751, 0.5251, 0.8073], ["O", 0.4251, 0.4416, 0.5391], ["O", 0.9681, 0.9972, 0.5768], ["O", 0.1995, 0.2422, 0.5802], ["Si", 0.5222, 0.5975, 0.5196], ["Hf", 0.2578, 0.0076, 0.4691], ["O", 0.4663, 0.3285, 0.2876], ["O", 0.1312, 0.4998, 0.3812], ["O", 0.6941, 0.5375, 0.6348], ["O", 0.5666, 0.9605, 0.298], ["Si", 0.5057, 0.8295, 0.2603], ["O", 0.4546, 0.1626, 0.8601], ["O", 0.2394, 0.4099, 0.4665], ["Si", 0.6372, 0.7164, 0.3225], ["O", 0.2382, 0.4596, 0.2988], ["O", 0.5786, 0.0493, 0.9177], ["O", 0.7174, 0.3005, 0.845], ["O", 0.7538, 0.8894, 0.3202], ["O", 0.7164, 0.8638, 0.4463], ["Si", 0.5367, 0.1901, 0.591], ["O", 0.9096, 0.8679, 0.6587], ["O", 0.8512, 0.2183, 0.9054], ["O", 0.4269, 0.9127, 0.8394], ["O", 0.1552, 0.4908, 0.5417], ["Si", 0.3629, 0.1633, 0.3016], ["Si", 0.628, 0.9376, 0.4291], ["O", 0.5599, 0.3906, 0.8023], ["Hf", 0.4665, 0.6345, 0.7297], ["Si", 0.9983, 0.8004, 0.4208], ["O", 0.5997, 0.4361, 0.8907], ["O", 0.6604, 0.7164, 0.7059], ["H", 0.3468, 0.9861, 0.2537], ["H", 0.2868, 0.7581, 0.2707], ["H", 0.1881, 0.3668, 0.2853], ["H", 0.6023, 0.8143, 0.1915], ["H", 0.6245, 0.4308, 0.9234], ["H", 0.7551, 0.1482, 0.9157], ["H", 0.5703, 0.7071, 0.8284], ["H", 0.5532, 0.5578, 0.8166]]}, "definitions": "The barrier for holes is the channel's valence edge less the insulator's, and that for electrons is the insulator's conduction edge less the channel's. By our own rule, the glass's valence edge passes over one filled level for every 20 anions, which in oxides usually puts it 0.2 to 0.7 eV under the highest, and with nitrogen can put it further. Its conduction edge passes over up to as many empty levels that are spread over fewer than ten atoms.", "run_times": ["r²SCAN and HSE06 on the channel in our DFT code, 2 runs (3 to 12 atoms): 22 to 28 s each on 16 vCPUs (AMD EPYC, Intel Xeon).", "melt, quench and vibrations of the glass with PET-MAD, 6 runs (114 atoms): 2,569 to 2,647 s each on 4 vCPUs (AMD EPYC).", "r²SCAN relaxation of the glass in our DFT code, 6 runs (114 atoms): 123 to 323 s each on 16 vCPUs (AMD EPYC, Intel Xeon).", "levels of the glass in our DFT code, once with HSE06 and twice with dielectric-dependent PBE0, 6 runs (114 atoms): 223 to 369 s each on 16 vCPUs (AMD EPYC, Intel Xeon).", "melt and quench of the film with PET-MAD, 16 runs (135 atoms): 1,842 to 2,416 s each on 4 vCPUs (AMD EPYC).", "relaxation of the sheet on the film with PET-MAD and D3, 16 runs (171 atoms): 439 to 982 s each on 4 vCPUs (AMD EPYC).", "r²SCAN+rVV10 relaxation of the stack in our DFT code, 16 runs (171 atoms): 60 to 138 s each on 16 vCPUs (AMD EPYC, Intel Xeon)."]}